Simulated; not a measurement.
{"formula": "Sr2ZnPtO6", "space_group": "P2_1/c", "property": "electric field gradients and quadrupole couplings", "method": {"name": "r²SCAN", "program": "dft", "known_error": "In our tests on 74 crystals, none a known magnet or with a U, 83 quadrupole couplings lay typically 10% from the measured ones, but small ones can be far off, and in four salts with nearly degenerate d orbitals Fe's Mössbauer splittings were mostly 1.6 to 3 times too large."}, "notes": ["The gradients are for atoms at rest. Vzz is the tensor's principal value of largest size. A coupling is the size of eQVzz/h, for the isotope's tabulated quadrupole moment Q (Stone, IAEA, INDC(NDS)-0833, 2021). A site's number counts its element's sites in the structure's order.", "Spin–orbit coupling is left out, which can move the gradients at and beside Pt. In our tests it moved some heavy elements' by next to nothing, and Bi's in Bi₂Se₃ by over half.", "The gradients are those of the magnetic state, whose order, uneven filling of the orbitals or slight distortion can give a site a gradient or an asymmetry that the structure's symmetry forbids. Where it makes a site's atoms differ, the largest is given. An NQR line leaves out the hyperfine field of that order, which would split it.", "The remaining notes are on the crystal's structure and ground state.", "Without a U, r²SCAN can turn an insulating oxide or halide with moments into a metal.", "The magnetic orders were compared without spin–orbit coupling, which is strong on Pt, and can change which is lowest.", "r²SCAN can give a metal moments that are too large, or that the real one lacks, and can choose the wrong order."], "caution": "Some of these results are doubtful; see the notes after them.", "structure": {"cell": {"a": 5.627, "b": 5.583, "c": 9.7, "beta": 125.39}, "sites": [["Sr", "4e", 0.2529, 0.0233, 0.7496], ["Zn", "2a", 0, 0, 0], ["Pt", "2d", 0.5, 0, 0.5], ["O", "4e", 0.1989, 0.0047, 0.2564], ["O", "4e", 0.2597, 0.716, 0.0303], ["O", "4e", 0.3154, 0.2272, 0.0295]], "relaxed_in": "r²SCAN", "starting_structure": "a calculated one from the Alexandria database"}, "values": {"sites": {"Sr": {"Vzz_1e21_V_per_m2": -3.63, "asymmetry": 0.82, "isotope": "87Sr", "quadrupole_coupling_size_MHz": 26.7, "highest_NQR_line_MHz": 4.21}, "Zn": {"Vzz_1e21_V_per_m2": 0.25, "asymmetry": 0.39, "Vzz_axis": "at 86° to its shortest bond (to O)", "isotope": "67Zn", "quadrupole_coupling_size_MHz": 0.727, "highest_NQR_line_MHz": 0.212}, "Pt": {"Vzz_1e21_V_per_m2": null}, "O1": {"Vzz_1e21_V_per_m2": 12.1, "asymmetry": 0.04, "isotope": "17O", "quadrupole_coupling_size_MHz": 7.47, "highest_NQR_line_MHz": 2.24}, "O2": {"Vzz_1e21_V_per_m2": 12.1, "asymmetry": 0.05, "isotope": "17O", "quadrupole_coupling_size_MHz": 7.48, "highest_NQR_line_MHz": 2.24}, "O3": {"Vzz_1e21_V_per_m2": 12.0, "asymmetry": 0.06, "isotope": "17O", "quadrupole_coupling_size_MHz": 7.45, "highest_NQR_line_MHz": 2.23}}}, "ground_state": {"method": "r²SCAN", "program": "dft", "energy_above_hull_meV_per_atom": 32, "magnetic_order": "ferromagnetic"}, "notes_on_the_results": {"notes": ["In 10²¹ V/m², Vzz comes out as −1.69 (asymmetry 0.89) at Pt. That isn't given as a value, since it's what is left of large parts that cancel, on which our codes have disagreed.", "At Sr, O1, O2 and O3, a coarser mesh of k-points may change the gradient by up to a quarter, or by 0.04 × 10²¹ V/m² where it is small.", "Where the asymmetry is near 1, Vzz's sign and axis say little.", "The remaining notes are on the crystal's structure and ground state.", "Spin–orbit coupling takes the ground state's density of states at the Fermi level from 0.38 to 0.25 per eV per atom.", "By the formula's charges, its Pt has four 5d electrons, and in an octahedron spin–orbit coupling usually leaves such an ion with no moment (J = 0). So the real crystal may well have no moments on Pt, and no order of them. In our tests K₂OsBr₆ and Ba₂YIrO₆ kept their moments even with the coupling, though both are really non-magnetic (Warzanowski et al., doi:10.1103/PhysRevB.108.125120, 2023; and Hammerath et al., arXiv:1707.06027, 2017)."]}, "run_times": {"this_property": ["r²SCAN single point with electric field gradients, 2 runs (20 atoms, spin-polarised): 78 s (350 k-points) and 2.9 min (768 k-points) on 16 vCPUs (Intel Xeon)."]}}